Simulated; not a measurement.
{"material": "amorphous SiO₂/largely crystalline HfO₂ with an oxide layer of Po", "family": "dipole layers between amorphous silica and largely crystalline hafnia", "design": {"dopant": "Po", "codopant": null, "share": 50}, "added_cations_1e14_per_cm2": {"Po": 7.26}, "method": "Learned potentials made this structure. NEP89 quenched the two films, and PET-MAD relaxed them, and then, with every mass set to 25 u, melted the middle of the stack at 5000 K, held it at 3200 K for 4.5 ps, cooled it to 1400 K in 9 ps and then to 100 K, and relaxed it. r²SCAN at 500 eV (PAW, Γ point, dipole correction) then relaxed it for up to 12 steps, towards 0.12 eV/Å. Atoms tagged 0 stayed where the potentials put them, and those tagged 2 moved as one body. The undoped stacks' and crystalline oxides' values were calculated beforehand in the DFT code, with the same PAW files. A threshold shift is the vacuum step of a blank, which is the same stack with a layer of HfO₂, less this stack's.", "check_against_measurements": "This method missed its check: for six elements, differences between mean shifts were 0.32 V off, where 0.25 was allowed and predicting no change gives 0.44. That supports a large change's direction, and not its size. The other quantities are unchecked. No measured shift was compared for Po.", "limits": "There is no silicon channel, gate metal or fixed charge, and the layer was put at the interface by hand. The potentials have no explicit long-range electrostatics. PET-MAD's energies favour large dipoles more than r²SCAN's do, so it probably exaggerates differences between layers. The slab's free faces can set its gap. The melt's height is fixed by an assumed volume for each oxide, which the added thickness mostly repeats.", "note": "This is one small glass. Its step scatters from glass to glass by 0.6 to 1.2 V, depending on the layer, so only the mean of many is a prediction. A state's shares are as the DFT code divides it among the atoms, and another division would give other shares.", "zero_of_the_shifts": "The blank only adds HfO₂ to HfO₂, which should shift nothing, yet its vacuum step lies 0.26 ± 0.05 V from that of the stack with no layer, for an unknown cause. So the zero of these shifts is unsure by about that much, and those from the blank were mostly more negative than the measured ones.", "threshold_shift_of_all_cells_V": {"mean": -0.785, "standard_error": 0.059, "cells": 126, "mean_from_the_stack_with_no_layer": -0.517}, "r2SCAN": {"vacuum_step_hafnia_less_silica_eV": -0.637, "slab_gap_eV": 2.115, "highest_filled_state_shares": {"O": 0.95, "Si": 0.0, "Hf": 0.04, "Po": 0.0}, "lowest_empty_state_shares": {"O": 0.46, "Si": 0.01, "Hf": 0.03, "Po": 0.49}, "threshold_shift_V": -0.715, "largest_force_left_eV_per_angstrom": 0.118, "dopants": {"Po": {"effective_coordination_number": 4.03, "oxygen_bond_angstrom": 2.108, "share_of_its_oxygens_on_Si": 0.33, "share_of_its_oxygens_on_Hf": 0.67}}, "Si_O_Si_bridges": 42, "oxygens_on_one_Si": 12, "O_O_bonds": 0}, "structure_from_the_learned_potentials": {"cell_angstrom": [10.5, 10.5, 29.0], "elements": "O O O O Si O O Si O Si O Si O O O O O Si Si O O Si Si Si O Si O O O Si O O O Si Si O O O Si O Si O O Si O Si O O Si O O O O O Si O O O O O O Si O Si Si O O O Si O O Si O O Hf O O O O O Hf O Hf Hf O O O Hf Hf O Hf Hf O O Hf Hf O O O O O O O O O Hf O O Hf Hf O O O O O O O Hf O O O Hf Hf Hf O Hf Hf O O O Hf O O O Hf O O O Hf O Hf O Hf O Po Po Po O O O O Po O O O O O Po O Po O Po O O O O Po O", "tags": "111010101100111010101010011111110101000001110000000000011001110011110001112212122212112122222111111122121221212212112121112111222212211221112122111111111111111111111111", "positions_angstrom": [[2.632, 5.965, 11.118], [7.665, 8.272, 9.409], [0.115, 10.356, 11.953], [5.884, 2.443, 5.279], [0.081, 8.866, 11.344], [0.564, 1.267, 5.194], [6.91, 4.681, 13.106], [8.22, 1.629, 8.079], [8.874, 6.047, 9.071], [3.952, 5.54, 10.288], [4.979, 0.571, 7.045], [3.121, 4.092, 7.462], [6.725, 9.21, 11.75], [0.382, 8.786, 9.741], [2.014, 10.436, 13.853], [8.508, 2.124, 5.04], [9.128, 8.254, 11.607], [9.2, 8.319, 5.657], [1.377, 7.963, 8.752], [8.0, 7.351, 5.051], [5.442, 0.746, 9.678], [5.835, 0.018, 8.298], [7.621, 8.101, 11.014], [1.862, 1.843, 8.557], [3.276, 1.653, 5.411], [4.302, 7.91, 8.774], [8.525, 2.03, 9.604], [3.452, 4.792, 8.932], [10.481, 5.743, 11.188], [1.304, 6.19, 11.991], [10.299, 3.97, 9.325], [0.977, 6.376, 8.851], [7.012, 6.582, 7.328], [10.295, 5.544, 9.596], [3.934, 6.487, 5.949], [2.848, 8.379, 9.29], [9.583, 1.3, 7.276], [5.411, 6.386, 5.255], [4.66, 1.943, 6.229], [0.157, 7.94, 5.007], [6.974, 6.236, 5.726], [2.55, 1.86, 17.631], [3.12, 1.861, 9.639], [9.971, 2.586, 10.096], [1.915, 0.639, 7.465], [9.534, 1.0, 5.673], [1.792, 3.168, 7.594], [2.84, 7.321, 5.09], [8.152, 7.243, 8.288], [7.395, 0.229, 7.891], [2.162, 9.77, 5.204], [4.149, 7.168, 7.391], [7.429, 4.682, 5.408], [3.195, 5.057, 6.174], [1.643, 8.293, 5.587], [9.015, 9.101, 14.993], [4.804, 6.863, 9.875], [9.048, 9.944, 5.406], [7.467, 2.858, 7.321], [7.16, 6.592, 11.41], [4.999, 4.904, 11.363], [4.189, 1.091, 10.667], [4.41, 3.12, 7.318], [1.981, 0.748, 5.82], [6.043, 5.783, 12.279], [0.609, 1.581, 9.524], [5.41, 9.006, 8.494], [1.124, 7.843, 12.157], [7.337, 3.072, 5.713], [9.196, 7.953, 7.26], [1.437, 8.235, 7.184], [9.336, 5.356, 18.052], [0.301, 10.498, 16.19], [7.419, 8.992, 20.349], [2.14, 0.531, 23.565], [0.387, 6.929, 23.989], [5.613, 2.894, 14.828], [2.143, 9.777, 21.98], [6.146, 5.95, 19.115], [5.64, 9.785, 21.977], [9.139, 0.532, 23.563], [5.64, 7.258, 22.178], [2.322, 1.808, 19.613], [5.64, 0.534, 23.561], [3.965, 8.394, 20.372], [5.783, 3.218, 18.047], [5.64, 2.008, 22.171], [8.986, 0.747, 14.985], [7.391, 8.371, 22.461], [7.39, 4.489, 23.934], [5.64, 5.784, 23.566], [0.391, 3.117, 22.463], [3.891, 4.488, 23.937], [0.826, 3.24, 20.095], [6.396, 10.274, 16.842], [2.181, 9.171, 19.687], [5.279, 6.937, 13.187], [2.801, 2.076, 15.07], [7.905, 1.946, 13.638], [8.693, 9.378, 17.886], [0.39, 4.487, 23.934], [9.14, 7.253, 22.168], [3.152, 8.926, 15.306], [7.393, 6.931, 23.988], [3.702, 0.36, 19.86], [7.391, 3.121, 22.46], [2.14, 7.25, 22.175], [9.519, 5.317, 14.846], [3.889, 8.369, 22.465], [9.248, 9.838, 19.88], [7.39, 9.739, 23.936], [0.388, 9.736, 23.931], [8.017, 1.338, 16.624], [2.14, 2.0, 22.173], [1.957, 7.271, 18.627], [3.8, 3.305, 20.256], [3.888, 6.93, 23.993], [6.254, 6.863, 17.37], [9.141, 2.003, 22.173], [8.97, 1.212, 19.528], [2.545, 9.489, 17.655], [5.488, 9.74, 19.882], [3.889, 3.12, 22.462], [7.717, 2.284, 18.532], [0.982, 0.348, 19.594], [2.892, 7.569, 16.862], [2.14, 5.78, 23.566], [5.639, 4.536, 21.979], [3.889, 1.68, 23.989], [3.891, 9.738, 23.938], [6.01, 1.438, 13.53], [7.389, 1.682, 23.986], [9.138, 9.78, 21.978], [7.214, 3.221, 20.299], [5.592, 4.225, 19.804], [9.141, 4.53, 21.977], [0.39, 1.678, 23.992], [1.508, 6.695, 15.685], [2.316, 0.265, 16.019], [5.087, 9.89, 13.601], [9.14, 5.783, 23.56], [0.425, 5.02, 17.576], [0.391, 8.366, 22.46], [2.142, 4.529, 21.982], [4.166, 2.83, 16.448], [9.994, 8.499, 16.647], [7.597, 4.204, 14.957], [0.072, 1.803, 14.226], [6.149, 8.42, 15.886], [4.364, 6.35, 17.006], [6.402, 0.652, 18.68], [3.298, 9.032, 13.105], [4.72, 0.819, 16.38], [8.608, 6.667, 17.405], [4.903, 1.857, 11.91], [0.31, 8.527, 20.343], [9.76, 5.705, 19.616], [1.254, 5.257, 19.675], [10.119, 2.652, 11.681], [1.186, 1.521, 12.593], [1.506, 5.333, 13.32], [6.727, 8.47, 13.889], [3.286, 10.402, 11.362], [5.68, 8.748, 18.129], [7.0, 10.496, 14.761], [8.5, 4.025, 17.732], [0.906, 4.829, 15.249], [6.662, 5.784, 15.656]]}, "structure_after_r2SCAN": {"cell_angstrom": [10.5, 10.5, 29.0], "elements": "O O O O Si O O Si O Si O Si O O O O O Si Si O O Si Si Si O Si O O O Si O O O Si Si O O O Si O Si O O Si O Si O O Si O O O O O Si O O O O O O Si O Si Si O O O Si O O Si O O Hf O O O O O Hf O Hf Hf O O O Hf Hf O Hf Hf O O Hf Hf O O O O O O O O O Hf O O Hf Hf O O O O O O O Hf O O O Hf Hf Hf O Hf Hf O O O Hf O O O Hf O O O Hf O Hf O Hf O Po Po Po O O O O Po O O O O O Po O Po O Po O O O O Po O", "tags": "111010101100111010101010011111110101000001110000000000011001110011110001112212122212112122222111111122121221212212112121112111222212211221112122111111111111111111111111", "positions_angstrom": [[2.63, 5.942, 11.147], [7.644, 8.286, 9.395], [0.041, 10.417, 11.876], [5.884, 2.443, 5.279], [0.055, 8.925, 11.281], [0.564, 1.267, 5.194], [6.918, 4.711, 13.077], [8.22, 1.629, 8.079], [8.863, 6.063, 9.099], [3.935, 5.54, 10.278], [4.979, 0.571, 7.045], [3.121, 4.092, 7.462], [6.784, 9.268, 11.787], [0.355, 8.857, 9.68], [1.842, 10.312, 13.796], [8.508, 2.124, 5.04], [9.137, 8.244, 11.564], [9.2, 8.319, 5.657], [1.363, 7.991, 8.748], [8.0, 7.351, 5.051], [5.418, 0.716, 9.686], [5.835, 0.018, 8.298], [7.619, 8.141, 11.0], [1.862, 1.843, 8.557], [3.276, 1.653, 5.411], [4.289, 7.92, 8.768], [8.532, 2.037, 9.604], [3.426, 4.798, 8.929], [10.471, 5.742, 11.206], [1.286, 6.242, 11.98], [10.3, 3.989, 9.314], [0.964, 6.41, 8.888], [7.012, 6.582, 7.328], [10.286, 5.555, 9.612], [3.934, 6.487, 5.949], [2.837, 8.394, 9.289], [9.583, 1.3, 7.276], [5.411, 6.386, 5.255], [4.66, 1.943, 6.229], [0.157, 7.94, 5.007], [6.974, 6.236, 5.726], [2.376, 1.94, 17.452], [3.106, 1.842, 9.638], [9.974, 2.607, 10.098], [1.915, 0.639, 7.465], [9.534, 1.0, 5.673], [1.792, 3.168, 7.594], [2.84, 7.321, 5.09], [8.152, 7.243, 8.288], [7.395, 0.229, 7.891], [2.162, 9.77, 5.204], [4.149, 7.168, 7.391], [7.429, 4.682, 5.408], [3.195, 5.057, 6.174], [1.643, 8.293, 5.587], [8.957, 8.964, 14.874], [4.774, 6.877, 9.883], [9.048, 9.944, 5.406], [7.467, 2.858, 7.321], [7.119, 6.651, 11.424], [5.007, 4.879, 11.308], [4.143, 1.039, 10.654], [4.41, 3.12, 7.318], [1.981, 0.748, 5.82], [6.014, 5.771, 12.245], [0.608, 1.601, 9.524], [5.399, 9.004, 8.483], [1.136, 7.907, 12.052], [7.337, 3.072, 5.713], [9.196, 7.953, 7.26], [1.437, 8.235, 7.184], [9.039, 5.344, 17.946], [0.133, 10.398, 16.148], [7.049, 8.958, 20.228], [1.779, 0.558, 23.456], [0.027, 6.956, 23.88], [5.618, 2.745, 14.739], [1.783, 9.804, 21.872], [5.905, 5.91, 19.048], [5.28, 9.812, 21.869], [8.778, 0.559, 23.454], [5.28, 7.285, 22.069], [2.053, 1.872, 19.436], [5.279, 0.562, 23.453], [3.61, 8.42, 20.264], [5.471, 3.152, 17.969], [5.279, 2.035, 22.063], [8.879, 0.669, 14.976], [7.03, 8.398, 22.352], [7.03, 4.516, 23.826], [5.279, 5.811, 23.457], [0.031, 3.144, 22.354], [3.531, 4.515, 23.829], [0.545, 3.327, 19.883], [6.217, 10.142, 16.794], [1.837, 9.246, 19.614], [5.216, 6.892, 13.156], [2.718, 1.978, 14.861], [7.86, 1.774, 13.51], [8.301, 9.401, 17.698], [0.029, 4.514, 23.826], [8.78, 7.28, 22.06], [3.112, 8.924, 15.289], [7.032, 6.958, 23.879], [3.407, 0.426, 19.78], [7.03, 3.148, 22.352], [1.779, 7.277, 22.066], [9.364, 5.318, 14.841], [3.528, 8.396, 22.356], [8.837, 9.815, 19.784], [7.03, 9.766, 23.827], [0.028, 9.764, 23.823], [7.835, 1.372, 16.522], [1.78, 2.027, 22.065], [1.685, 7.292, 18.565], [3.453, 3.368, 20.144], [3.527, 6.957, 23.884], [5.977, 6.731, 17.27], [8.781, 2.03, 22.065], [8.666, 1.197, 19.447], [2.333, 9.542, 17.605], [5.124, 9.726, 19.773], [3.529, 3.148, 22.354], [7.425, 2.264, 18.44], [0.71, 0.43, 19.443], [2.736, 7.63, 16.886], [1.779, 5.808, 23.458], [5.279, 4.563, 21.871], [3.529, 1.707, 23.88], [3.531, 9.765, 23.829], [5.973, 1.277, 13.434], [7.028, 1.709, 23.878], [8.777, 9.808, 21.869], [6.894, 3.204, 20.192], [5.275, 4.21, 19.724], [8.78, 4.557, 21.868], [0.029, 1.705, 23.884], [1.221, 6.899, 15.727], [2.173, 0.252, 15.924], [5.013, 9.827, 13.552], [8.779, 5.81, 23.452], [0.143, 5.075, 17.499], [0.03, 8.393, 22.351], [1.782, 4.556, 21.873], [4.053, 2.765, 16.28], [9.75, 8.462, 16.638], [7.475, 4.063, 14.899], [-0.043, 1.788, 14.269], [6.108, 8.265, 15.817], [4.073, 6.237, 16.926], [6.151, 0.587, 18.58], [3.225, 8.994, 13.096], [4.558, 0.754, 16.283], [8.322, 6.65, 17.267], [4.828, 1.831, 11.891], [-0.062, 8.563, 20.187], [9.373, 5.712, 19.514], [0.867, 5.341, 19.682], [10.145, 2.721, 11.678], [1.09, 1.522, 12.659], [1.459, 5.53, 13.395], [6.696, 8.38, 13.846], [3.244, 10.351, 11.365], [5.269, 8.685, 17.993], [6.934, 10.363, 14.743], [8.232, 3.999, 17.602], [0.749, 4.996, 15.273], [6.357, 5.437, 15.731]]}, "run_times": ["melt and quench of 2 cells with the learned potential PET-MAD, 64 runs (168 atoms): 2,073 to 5,626 s each on 4 vCPUs (AMD EPYC, Intel Xeon).", "r²SCAN relaxation, 128 runs (168 atoms): 518 to 2,267 s each on 16 vCPUs (AMD EPYC, Intel Xeon).", "HSE06 single point, 4 runs (168 atoms): 678 to 897 s each on 16 vCPUs (AMD EPYC)."]}